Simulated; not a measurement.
{"formula": "LiCuCl4", "space_group": "P2_1/c", "property": "refractive index and optical absorption", "method": {"name": "r²SCAN+rVV10 by independent particles, moved to HSE06's gap, without excitons, local fields, phonons or spin–orbit coupling", "program": "dft"}, "notes": ["The onsets share the error of HSE06's gap. In our one test on a compound with trivalent Cu, Ag or Au, the mixed-valent AgO, HSE06's gap was a few tenths of an eV narrower than the measured one, though it often overstates other metals' gaps between d levels.", "Coordinates of k are in the reciprocal axes of the conventional cell."], "caution": "Some of these results are doubtful; see the notes after them.", "structure": {"cell": {"a": 6.018, "b": 3.692, "c": 12.315, "beta": 117.05}, "sites": [["Li", "2a", 0, 0, 0], ["Cu", "2d", 0.5, 0, 0.5], ["Cl", "4e", 0.2114, 0.1442, 0.8693], ["Cl", "4e", 0.3083, 0.4991, 0.1131]], "relaxed_in": "r²SCAN+rVV10", "starting_structure": "a calculated one from the Alexandria database"}, "values": {"refractive_index_at_long_wavelengths": 2.39, "electronic_permittivity": 5.71, "refractive_index_at_589_nm": 3.65, "refractive_index_at_589_nm_by_polarisation": {"along b": 3.07, "perpendicular to the ab plane": 3.69, "along a": 4.11}, "birefringence_at_long_wavelengths": 0.434, "birefringence_at_589_nm": 1.032, "abbe_number": null, "onset_of_direct_absorption_at_1_per_μm_eV": 1.72, "onset_above_band_gap_eV": 0.17, "onset_of_direct_absorption_at_10_per_μm_eV": 2.01, "direct_absorption_at_589_nm_per_μm": 17, "efficiency_of_an_ideal_solar_cell_0.5_μm_thick_by_direct_absorption_percent": 25.4}, "ground_state": {"method": "r²SCAN+rVV10", "program": "dft", "energy_above_hull_meV_per_atom": 43, "magnetic_order": "none"}, "notes_on_the_results": {"notes": ["The shift to HSE06's gap, of 0.92 eV, is probably set by d or f levels. It would then be false for the other transitions, and this spectrum far from the real one.", "Every transition is moved up by 0.92 eV, which makes the least direct gap 1.66 eV, as in HSE06. The band gap in HSE06 is 1.56 eV, and without phonons nothing is absorbed between the two.", "The transition across r²SCAN+rVV10's least direct gap, at a point near k = (0.5, 0.08, 0), is weak: its Kane energy 2|p|²/m is 0.01 eV, as a mean over polarisations. The first transition at that point whose mean Kane energy is 1 eV or more lies 2.51 eV higher.", "Some polarisation reaches 1 per μm at 1.69 eV, and at 1.80 eV all of them do, a spread of 0.11 eV. The first polarisation lies at 50° from c and the last at 24° from c, 74° apart.", "Up to 9 eV, the mean ε₂, smoothed by 0.1 eV, has peaks of 10 at 2.3 eV and 5.7 at 4.5 eV.", "Light of 589 nm lies above the direct gap, so the index there is the real part of a complex one, which we haven't tested and which can change fast with the wavelength. The mean index doesn't rise from 656 nm to 486, where it is 3.27 and 2.07, so it has no Abbe number.", "Sunlight (AM1.5G) offers 27.0 mA/cm² above the band gap of 1.56 eV, of which a film 500 nm thick on a mirror, with no reflection at its front, absorbs 22.0 by direct transitions. With only the radiative loss of a perfect absorber with that gap, a film's efficiency would be 25.4%. That is as uncertain as the absorption near the edge.", "The shift exceeds the gap that it corrects, so the strength of the absorption near the edge is uncertain. Local fields would lower the index and the absorption most for light polarised perpendicular to its layers. In our tests on four layered semiconductors, that index less the one within the layers was 0.2 to 0.6 too high, so a large birefringence may be half the real one, and a small one many times too small or of the wrong sign.", "If this gap lies between the filled and the empty d levels of Cu, HSE06 may overstate it, since in pyrite it sets such levels over 1 eV farther apart than GW does (Zhang and Jiang, 2021, Front. Chem. 9, 747972). The onsets would then be too high, and the index too low.", "In hindsight, the test on AgO probably shows no error of HSE06's.", "The remaining notes are on the crystal's structure and ground state.", "At its size, the gap in r²SCAN+rVV10 is typically 20 to 40% too narrow, by our tests, and can be under half the real one."], "on_the_method": {"known_error": "In our test on pyrite, in which so large a shift was set by d levels, this method put the edge of absorption over 1 eV too high."}}, "run_times": {"this_property": ["HSE06 single point with band energies (12 atoms, 72 k-points, bands at 8 k-points): 38 s on 16 vCPUs (Intel Xeon).", "r²SCAN+rVV10 single point with independent-particle optics (12 atoms, 144 k-points, 72-point k-mesh for the optics, 98 bands, k·p interpolation between the k-points): 15 s on 16 vCPUs (Intel Xeon).", "r²SCAN+rVV10 single point with independent-particle optics (12 atoms, 144 k-points, 1 k-point for the optics, 18 empty bands): 15 s on 16 vCPUs (Intel Xeon).", "Together these used 18 vCPU-minutes."]}}